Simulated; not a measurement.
{"formula": "Ba6Mg23", "space_group": "Fm-3m", "property": "electric field gradients and quadrupole couplings", "method": {"name": "r²SCAN", "program": "dft", "known_error": "In our tests on 74 crystals, none a known magnet or with a U, 83 quadrupole couplings lay typically 10% from the measured ones, but small ones can be far off, and in four salts with nearly degenerate d orbitals Fe's Mössbauer splittings were mostly 1.6 to 3 times too large."}, "notes": ["The gradients are for atoms at rest. Vzz is the tensor's principal value of largest size. A coupling is the size of eQVzz/h, for the isotope's tabulated quadrupole moment Q (Stone, IAEA, INDC(NDS)-0833, 2021). A site's number counts its element's sites in the structure's order.", "The gradients are those of the magnetic state, whose order, uneven filling of the orbitals or slight distortion can give a site a gradient or an asymmetry that the structure's symmetry forbids. Where it makes a site's atoms differ, the largest is given. An NQR line leaves out the hyperfine field of that order, which would split it."], "caution": "Some of these results are doubtful; see the notes after them.", "structure": {"cell": {"a": 15.213}, "sites": [["Ba", "24e", 0.2888, 0, 0], ["Mg", "4a", 0, 0, 0], ["Mg", "24d", 0, 0.25, 0.25], ["Mg", "32f", 0.1234, 0.1234, 0.1234], ["Mg", "32f", 0.3223, 0.3223, 0.3223]], "relaxed_in": "r²SCAN", "starting_structure": "a calculated one from the Materials Project"}, "values": {"sites": {"Ba": {"Vzz_1e21_V_per_m2": 8.21, "asymmetry": 0.0, "isotope": "137Ba", "quadrupole_coupling_size_MHz": 46.8, "highest_NQR_line_MHz": 23.4}, "Mg1": {"Vzz_1e21_V_per_m2": 0.0}, "Mg2": {"Vzz_1e21_V_per_m2": 0.65, "asymmetry": 0.19, "Vzz_axis": "along ⟨110⟩", "isotope": "25Mg", "quadrupole_coupling_size_MHz": 3.11, "highest_NQR_line_MHz": 0.925}, "Mg3": {"Vzz_1e21_V_per_m2": -0.5, "asymmetry": 0.0, "Vzz_axis": "along ⟨111⟩ (towards a neighbouring Mg)", "isotope": "25Mg", "quadrupole_coupling_size_MHz": 2.43, "highest_NQR_line_MHz": 0.729}, "Mg4": {"Vzz_1e21_V_per_m2": -0.56, "asymmetry": 0.0, "Vzz_axis": "along ⟨111⟩", "isotope": "25Mg", "quadrupole_coupling_size_MHz": 2.68, "highest_NQR_line_MHz": 0.803}}}, "ground_state": {"method": "r²SCAN", "program": "dft", "energy_above_hull_meV_per_atom": 0, "magnetic_order": "ferromagnetic"}, "notes_on_the_results": {"notes": ["At Mg2, a coarser mesh of k-points changes the gradient by 9%.", "At Ba, a coarser mesh of k-points may change the gradient by up to a quarter, or by 0.04 × 10²¹ V/m² where it is small.", "The remaining notes are on the crystal's structure and ground state.", "DFT often gives a metal weak moments that the real one lacks, so this one's may not be real."]}, "run_times": {"this_property": ["r²SCAN single point with electric field gradients, 2 runs (29 atoms, spin-polarised): 34 s (5×5×5 k-mesh) and 50 s (4×4×4 k-mesh) on 16 vCPUs (AMD EPYC)."]}}